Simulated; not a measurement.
{"formula": "SrRuO3", "space_group": "C222_1", "property": "pair of antisites", "of": {"defect": "Ru and Sr on each other's sites", "ends_as": "another defect, in which an exchanged atom lies far from the site that it was given", "charge": 0}, "method": {"name": "r²SCAN supercell, relaxed in a fixed cell", "program": "dft", "known_error": "It wasn't checked against measurement; in our tests larger cells changed it by up to 0.52 eV, and may change it by more where the two atoms aren't neighbours or leave their sites."}, "notes": ["Two nearby atoms of unlike elements, from among Ru and Sr, were exchanged in an antiferromagnetic supercell of 60 atoms that repeats every 9.4 Å, and all atoms were relaxed in the fixed cell.", "An element's sites are numbered in the order in which the structure lists them.", "The remaining notes are on the crystal's structure and ground state.", "Without a U, r²SCAN can turn an insulating oxide or halide with moments into a metal.", "r²SCAN can give a metal moments that are too large, or that the real one lacks, and can choose the wrong order."], "caution": "The crystal's structure or ground state is in some doubt; see the notes after the results.", "values": {"energy_to_exchange_two_nearby_atoms_eV": 4.51}, "structure": {"cell": {"a": 5.597, "b": 9.635, "c": 9.388}, "sites": [["Sr", "4a", 0.0328, 0, 0], ["Sr", "4b", 0, 0.3454, 0.25], ["Ru", "8c", 0.0365, 0.3309, 0.8828], ["O", "4a", 0.5765, 0, 0], ["O", "4b", 0, 0.8308, 0.25], ["O", "8c", 0.1731, 0.2492, 0.4723], ["O", "8c", 0.2368, 0.4104, 0.7231]], "relaxed_in": "r²SCAN", "starting_structure": "a calculated one from the Open Quantum Materials Database"}, "ground_state": {"method": "r²SCAN", "program": "dft", "energy_above_hull_meV_per_atom": 27, "magnetic_order": "antiferromagnetic"}, "notes_on_the_results": {"notes": ["The cheapest pair is Ru–Sr2 (3.34 Å), whose exchange takes 4.51 eV.", "The exchanged Ru ends 1.0 Å from the site that it was given, so the energy is that of what the swap turns into, and not of a plain pair of antisites. The distances that shorten by 0.4 Å or more, to under 3.6 Å, are 1 Ru–Ru from 3.34 to 2.54 Å, 4 O–Sr from 2.88 to 2.44 Å, 1 O–Ru from 2.48 to 1.95 Å, 2 O–Ru from 2.88 to 2.04 Å, 1 Ru–Sr from 4.08 to 3.49 Å, 2 O–Ru from 2.81 to 2.22 Å and 25 more, which may include new bonds. In all, 1 Ru and 7 O move by 0.6 to 1.3 Å.", "The exchanged atoms' moments: Ru −0.1 μB, against −0.9 on its own site. Each is counted in a sphere whose size follows the atom's shortest bond, so part of a change can come from that. It has a net moment of 0.91 μB.", "One Sr lies 5.8 Å away, about as far as the supercell reaches, yet its bond to one O, which is 4.7 Å from the defect, goes from 2.80 to 2.95 Å. So the distortion may be that of the defect and its copies together, and a lone one's may differ. A learned potential (PET-OMat) finds the crystal itself ready to distort, which may be its own error, so DFT started from the undistorted crystal. Other minima weren't looked for, and one may be lower. Also relaxed: Ru–Sr1 (3.44 Å), 0.65 eV higher; Ru–Sr2 (3.46 Å), 0.68 eV higher; Ru–Sr1 (3.37 Å), 0.76 eV higher; Ru–Sr2 (3.67 Å), 1.12 eV higher; Ru–Sr1 (3.40 Å), 1.14 eV higher; Ru–Sr2 (3.37 Å), 1.27 eV higher. That comparison is only on the relaxation's coarser k-points.", "The remaining notes are on the crystal's structure and ground state.", "The crystal lies 27 meV per atom above another structure of this formula, one from the Materials Project in space group Pnma.", "The ground state leaves out spin–orbit coupling, which is strong on Ru, and can change or remove the moments, and with them the order and any gap."]}, "run_times": {"this_property": ["The learned potential PET-OMat, relaxations of a supercell with an antisite pair (60 atoms, 7 defect positions): 68 s on 16 vCPUs (AMD EPYC).", "r²SCAN relaxation in a fixed cell, 9 runs (60 atoms, 3×3×3 k-mesh, spin-polarised): from 2.6 min (6 steps) to 12 min (18 steps) on 16 vCPUs (AMD EPYC), summing to 70 min.", "r²SCAN single point, 10 runs (spin-polarised): from 17 s (20 atoms, 81 k-points) to 2.7 min (60 atoms, 3×3×3 k-mesh) on 16 vCPUs (AMD EPYC), summing to 18 min.", "r²SCAN single point (60 atoms, 200 k-points, spin-polarised): 7.7 min on 32 vCPUs (AMD EPYC).", "r²SCAN single point (60 atoms, 200 k-points, spin-polarised): 9.2 min on 16 vCPUs (AMD EPYC).", "Together these used 30 vCPU-hours.", "Its runs, timed or not, include those on the perfect crystal."]}}